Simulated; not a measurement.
{"formula": "SrCa2O3", "space_group": "P-3m1", "property": "point defect", "of": {"defect": "Sr vacancy"}, "method": {"name": "r²SCAN supercell at one k-point, searched from several starting structures in PBEsol, corrected for its size, and set against HSE06's band edges", "program": "VASP 6.6.1, with our DFT code for the band edges and the permittivity, and pydefect 0.10.1 for the correction", "known_error": "This sort of defect wasn't checked systematically, but donors' levels deeper than 0.1 eV were 0.4 eV from measured ones on average, and anion vacancies' 0.6 eV, and localised holes were up to 0.8 eV too deep; formation energies were 0.5 eV off for Schottky and Frenkel pairs, nearly all in halides, and a like calculation of neutral oxygen vacancies was 0.8 eV off."}, "notes": ["Charges from +2 to −2 were calculated, in a supercell of 54 atoms whose images lie 10.4 Å apart. There, at one mean-value k-point, away from Γ, VASP relaxed 20 defect structures with PBEsol, and then, with r²SCAN, the best at each charge that the defect held. A relaxation stops, often at its first step in the second functional, once it is predicted to gain under 4 meV more in the first or 8 meV in the second, and that gain is counted. One that runs out of steps may have up to 50 meV left. The size correction (after Kumagai and Oba) uses a static permittivity of 15.2 to 15.3 by axis.", "At a charge of 0 or above, the vacancy's holes can bond the anions around it in many ways. So further starting structures brought those anions together, or moved one towards the empty site. The most promising new structures, if any, were also relaxed in r²SCAN, and count where it finds them clearly lower. A still lower one isn't ruled out.", "The remaining notes are on the crystal's structure and ground state.", "The gap in r²SCAN is typically 20 to 30% too narrow, by our tests."], "caution": "Some of these results are doubtful; see the notes after them.", "structure": {"cell": {"a": 3.474, "c": 8.536}, "sites": [["Sr", "1a", 0, 0, 0], ["Ca", "2d", "1/3", "2/3", 0.3401], ["O", "1b", 0, 0, 0.5], ["O", "2d", "1/3", "2/3", 0.8198]], "relaxed_in": "r²SCAN", "starting_structure": "a calculated one from the Open Quantum Materials Database"}, "values": {"host_band_gap_eV": 5.0, "stable_charges": null, "transition_levels": [{"charges": "0/-1", "above_valence_band_eV": null, "below_conduction_band_eV": null}, {"charges": "-1/-2", "above_valence_band_eV": 1.25, "below_conduction_band_eV": 3.75, "kind": "hole localised at the defect"}], "formation_energy_with_fermi_level_at_valence_band_top_eV": {"+2": 3.26, "0": null, "-1": 3.78, "-2": 5.03}, "formation_energy_with_fermi_level_in_mid_gap_eV": 0.03, "growth_for_these_energies": {"favours_the_defect": "most", "chemical_potentials_from_elements_at_0_K_eV": {"Sr": -4.85}, "in_equilibrium_with": ["the phases into which the crystal would decompose, in its place", "O₂ gas at 1000 K and 1 bar", "solid SrO from the Materials Project"]}, "opposite_growth": {"chemical_potentials_from_elements_at_0_K_eV": {"Sr": 0.0}, "in_equilibrium_with": ["the phases into which the crystal would decompose, in its place", "elemental Sr"], "adds_to_formation_energy_eV": 4.85}, "unpaired_electrons": {"-1": 1, "-2": 0}, "capture_of_a_carrier": {"charge_before": -1, "captures": "electron", "zero_phonon_line_eV": 3.75, "relaxation_energy_eV": 0.93, "mean_phonon_energy_meV": 45, "huang_rhys_factor": 20.5, "classical_barrier_to_nonradiative_capture_eV": 2.14, "emission_peak_if_radiative_eV": 2.82, "emission_width_at_300_K_eV": 0.58}}, "ground_state": {"method": "r²SCAN", "program": "our DFT code", "energy_above_hull_meV_per_atom": 25, "magnetic_order": "none"}, "notes_on_the_results": {"notes": ["Aligned by the mean electrostatic potential, HSE06's valence-band top lies 0.73 eV below r²SCAN's, and its conduction-band bottom 0.35 eV above r²SCAN's, whose gap is 3.92 eV with the supercell's settings. Unless it is said below, a deep level stays put while those edges move, so its depth changes by that edge's shift.", "At the level (−1/−2) the hole is localised on a single O (one with 3 Ca and 2 Sr neighbours). Its energy is taken from the orbital that it empties, in the distorted cell with that orbital filled, since r²SCAN would spread it out, and moves with the valence-band top from r²SCAN to HSE06.", "At a charge of −2, its 6 nearest O (at first 2.53 Å away) move about 0.15 Å outwards. At a charge of +2, one O atom nearby moves 2.0 Å towards the site, and then has 2 O at 1.49 Å. At a charge of −1 the defect has the localised hole. 80% of its orbital is on one O. The O's 3 bonds to Ca, of 2.28 to 2.37 Å, lengthen by between 0.08 and 0.13 Å, and its 2 bonds to Sr, of 2.49 Å, lengthen by 0.12 Å.", "At a charge of 0 it or the atoms near it can rearrange, but the best such structure that was found misses being stable by 0.75 eV where it comes nearest: one O atom nearby moves 1.1 Å towards the site, and then has 1 O at 1.54 Å, while one other O atom moves 0.9 Å towards the site.", "These energies put the crystal 25 meV per atom above its competing phases of other formulas, which is within the functional's error, so it is taken as level with them, which narrows the chemical potentials' range or fixes them.", "At a charge of −1 the defect can capture an electron from the conduction-band bottom, which frees 3.75 eV. The atoms then move, by 1.8 amu^½ Å in mass-weighted distance, and give 0.93 eV to phonons, so the emission peaks at 2.82 eV. Of that relaxation, 0.43 eV is the correction for the cell's size, mostly for the ions' polarisation beyond it. The motion and its forces are only those within the cell. By the forces that set off that motion, the phonons' mean energy is 45 meV, and so the Huang–Rhys factor is 21. That makes the band 0.48 eV wide at half its height in the cold, and 0.58 eV at 300 K. The two states' parabolas cross 2.1 eV up, which is the classical barrier to capture without light. Any error in HSE06's gap passes into these energies. Stiff modes rule the phonons' mean energy, so the Huang–Rhys factor is a lower bound. In our tests in GaN, this method's emission peaks were 0.15 to 0.9 eV too low.", "These further numbers aren't settled. A state at a charge of +1 isn't counted, since this method can't put a further, loosely held hole on the same footing as the trapped first one. If it is counted, then by r²SCAN's own states, at +2, +1, 0 and −2, without the trapped one, (+2/+1) lies 0.01 eV above the valence-band top, and (+1/−2) lies 0.59 eV above the valence-band top.", "By this method a hole also traps itself in the perfect crystal, by perhaps 0.26 eV, so no more than the rest of its depth binds it to the defect. Whether a charge more positive than 0 is stable isn't known, since that turns on an energy that this method can't give.", "These numbers aren't settled, and are only for information. The charges that came out stable are +2, −1 and −2. With the Fermi level at the valence-band top, the formation energy came out at 3.72 eV or less at a charge of 0. A bound isn't a run's energy, but that of the next charge with a weakly bound carrier added. Counted from the valence-band top, the runs put the level (+2/−1) at 0.17 eV.", "O₂ is taken as no richer than at 1000 K and 1 bar, and all else is at 0 K. With the Fermi level less than 2.49 eV below the conduction-band bottom its energy is below zero, so it would form until it had pushed the Fermi level back.", "Only the nearest neighbours are listed, so longer bonds may be left out. HSE06 often makes so wide a gap too narrow, by a few tenths of an eV or, in the widest, by over 2 eV, so levels may lie further from one edge or both than is given, and one just inside the true gap may be missed. The edges' error also passes into the formation energies of charged states, and of those with a shallow or localised carrier."]}, "run_times": {"this_property": ["Our DFT code, r²SCAN single point (6 atoms, 144 k-points): 4 s on 4 vCPUs (AMD EPYC).", "Our DFT code, HSE06 single point with band energies (6 atoms, 81 k-points, bands at 1 k-point): 15 s on 16 vCPUs (AMD EPYC).", "Our DFT code, r²SCAN single point with band energies (6 atoms, 243 k-points, bands at 4 k-points): 5 s on 4 vCPUs (AMD EPYC).", "Our DFT code, r²SCAN DFPT Γ-point phonons, permittivity and Born charges with their ground state (6 atoms, 144 k-points, further k-points of its own for the field's response): 31 s on 4 vCPUs (AMD EPYC).", "pydefect, finite-size charge corrections, 21 runs: 2 to 3 s each on 4 vCPUs (AMD EPYC), summing to 45 s.", "Its runs, timed or not, include those on the perfect crystal, and any on an element, but not those behind its hull of competing phases."]}}